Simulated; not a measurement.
{"formula": "KAg2InCl6", "space_group": "R3", "property": "Bader charges", "method": {"name": "r²SCAN+rVV10, with Bader's analysis of the density", "program": "our DFT code", "known_error": "In our tests on over 100 crystals, our DFT code's and VASP's mean charges of an element differed by 0.01 e in the median, and by about 0.3 e at most, in perchlorates, where our DFT code's match a calculation with all the electrons."}, "notes": ["A Bader charge is not an oxidation state: in a salt it's usually smaller, and in an alloy it also counts how the atoms share the space.", "Our own script averages the atoms' charges, and gives any maximum of the density on a bond between two like atoms of a non-metal or metalloid to those atoms.", "The remaining notes are on the crystal's structure and ground state.", "r²SCAN+rVV10 puts Cu's and Ag's filled d levels too high, so such a compound's gap is typically 1 to 2 eV too narrow, and can close."], "structure": {"cell": {"a": 6.871, "c": 18.81}, "sites": [["K", "3a", 0, 0, 0], ["Ag", "3a", 0, 0, 0.189], ["Ag", "3a", 0, 0, 0.7111], ["In", "3a", 0, 0, 0.5173], ["Cl", "9b", 0.0236, 0.3569, 0.1103], ["Cl", "9b", 0.0725, 0.7163, 0.2677]], "relaxed_in": "r²SCAN+rVV10", "starting_structure": "a calculated one from the Alexandria database"}, "values": {"mean_charges_e": {"K": 0.86, "Ag": 0.62, "In": 1.75, "Cl": -0.64}, "mean_basin_volumes_Å3": {"K": 20.5, "Ag": 20.0, "In": 13.7, "Cl": 29.9}}, "ground_state": {"method": "r²SCAN+rVV10", "program": "our DFT code", "energy_above_hull_meV_per_atom": 35, "magnetic_order": "none"}, "run_times": {"this_property": ["Our DFT code, r²SCAN+rVV10 single point with Bader charges (10 atoms, 196 k-points): 77 s on 4 vCPUs (Intel Xeon)."]}}